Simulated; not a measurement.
{"step": "Ru(EtCp)(dmpd)* + O* → Ru(CH3C(CH)CHC(CH2)CH3)(EtCp)* + OH*", "abbreviations": {"dmpd": "2,4-dimethylpentadienyl, C7H11", "EtCp": "ethylcyclopentadienyl, C7H9"}, "face": "Ru(10-15)", "about": "Part of a network of reactions for the thermal atomic layer deposition of Ru on itself. The slab was cut from the crystal at rev-vdW-DF2's lattice (a = 2.711, c = 4.276 Å), and is 7.2 Å thick, with its lowest 50% of atoms held. It has narrow (0001) terraces, between steps of both close-packed sorts. In rev-vdW-DF2's tests of this slab with Cl, CO and an adatom, a finer k-mesh than the energies' moved an energy of adsorption by up to 0.01 eV (0.6%), a wider cell (where the site was the same) by 0.01 eV (0.6%), and more held layers by 0.13 eV (7.0%), where the percentages are of those energies' mean size.", "method": "Plane-wave PAW DFT in our DFT code. rev-vdW-DF2 made the structures and vibrations, from starts that learned potentials proposed, and r²SCAN+rVV10, optB88-vdW and RPBE are single points on those structures. optB88-vdW is close kin to rev-vdW-DF2, so their agreement shows little, and RPBE has no dispersion, so it binds large fragments too weakly. A star marks what is adsorbed. Each fragment is alone in its cell on a clean face, where a film that grows is crowded and rough. Energies are electronic, with no zero-point energy unless they say so. The slab is Ru100, with its lowest 50 atoms held, in a cell of 1.69 nm² by 25 Å, with a dipole correction. Its k-mesh is 2×2 shifted for structures and 2×2 shifted for energies, which are extrapolated from a Gaussian smearing of 0.2 eV. Each energy had a search for lower electronic states. rev-vdW-DF2's also tested for a magnet, and the other methods have spin only where it found one. Wavenumbers are with the slab held still, so by the reduced mass the stretch of a bond to one of its atoms is too low, by up to about half where that atom is much the lighter. Reactants and products are each at their lowest found, and apart, from runs that aren't among those timed here. For a metal complex that any cycle doses, a whole silane, H2, O2, O3 and N2O, that is only among the forms in which it lands from the gas. Atoms count as bonded within 1.22 times the sum of their covalent radii plus 0.1 Å, and hollows of different stacking aren't told apart.", "search": "The learned potential PET-MAD began 18 scans and 40 guesses with the bonds half made, and refined the lowest, which it also tried at 24 other places. Another learned potential climbed from 32 copies of the lowest tops. DFT tried 2 of the lowest paths, and a lower one may exist. Moves between sites and conformers are taken to be faster than the step. One calculator jumped between all these structures, which is the likely cause of any warning on its trajectory's energy.", "known_errors": ["Against 15 barriers of small molecules on Ru, Rh, Ir and NiAl, derived from measurements (three are those of functionals that match molecular beams, one of them RPBE), the mean absolute error was 0.41 eV (46% of the mean size) in rev-vdW-DF2, 0.50 (55%) in r²SCAN+rVV10, 0.35 (39%) in optB88-vdW and 0.16 (18%) in RPBE. On average rev-vdW-DF2 put the 7 from the gas 0.56 eV (77%) too low, the 5 splittings on the surface 0.29 eV (31%) too low and the 3 recombinations 0.28 eV (22%) too high. In rev-vdW-DF2, 29 differences between them of over 0.2 eV (0.87 on average) were 58% off, and 86% had the right sign. So rev-vdW-DF2 missed our pass mark (0.2 eV and 25%, with differences under 50% off and 85% right in sign). RPBE met it. Trends between faces are barely tested. No measured case had a halogen, a precursor or a large ligand, or was on Mo or a silicide.", "In all 26 whole reactions that were checked against tabulated enthalpies (of metal halides, carbonyls and RuO₄), all four methods put the way from the gaseous precursor to the film too far uphill, by a mean 1.6 to 1.9 eV a molecule (47% to 57% of the mean size). Their spread doesn't show this error, and how it's shared among the steps is unknown.", "A random 162 steps were searched again on PET-MAD alone, about three times as hard and from another seed. In rev-vdW-DF2 its top was over 0.1 eV lower (about 14% of a typical barrier) in 24, and that much higher in 11. Only 10 of the lower ones were converged saddles that lead to the products, and those were at most 0.5 eV lower.", "As a test of the program alone, VASP made r²SCAN+rVV10 single points on the same structures for 1099 steps of smaller fragments without spin. Its barriers differed from our DFT code's by a mean 0.004 eV (0.6% of their mean size), and by at most 0.03."], "outcome": "The top is a saddle that was converged on DFT's forces, with a negative curvature along its mode. DFT relaxations from its two sides gave the structures before and after it. Those could stop at 0.05 eV/Å, so either may be a shelf and no true minimum.", "top_above_the_reactants_eV": {"r²SCAN+rVV10": 0.18, "optB88-vdW": 0.39, "RPBE": 0.82}, "reaction_energy_eV": {"r²SCAN+rVV10": -1.13, "optB88-vdW": -0.94, "RPBE": -0.71, "signs": "agree"}, "rates": {"about": "By transition-state theory, at kT/h over the highest in free energy of the top and the two sides, with no tunnelling, diffusion or count of equivalent paths. Where two fragments meet, a constant is per site, and is to be multiplied by both coverages. The adsorbate's atoms vibrate harmonically on a rigid slab, with imaginary modes and those under 50 cm⁻¹ raised to that, which understates the entropy of what is loosely bound.", "°C": [200, 300, 400], "forward": {"rev-vdW-DF2_zero_point_change_to_the_top_eV": -0.22, "rev-vdW-DF2_prefactor_over_the_top_at_300_°C_per_s": "1.4e+12", "log10_rate_constant_per_s": {"rev-vdW-DF2": [12.7, 12.7, 12.7], "r²SCAN+rVV10": [12.5, 12.5, 12.5], "optB88-vdW": [10.4, 10.7, 11.0], "RPBE": [5.7, 6.9, 7.7], "range": [7.0, 5.8, 5.0], "range_without_RPBE": [2.3, 2.0, 1.7]}}, "backward": {"rev-vdW-DF2_zero_point_change_to_the_top_eV": -0.14, "rev-vdW-DF2_prefactor_over_the_top_at_300_°C_per_s": "1.5e+12", "log10_rate_constant_per_s": {"rev-vdW-DF2": [0.1, 2.2, 3.7], "r²SCAN+rVV10": [-0.3, 1.9, 3.4], "optB88-vdW": [-0.4, 1.8, 3.3], "RPBE": [-2.6, 0.0, 1.8], "range": [2.7, 2.2, 1.9], "range_without_RPBE": [0.5, 0.4, 0.4]}}}, "in_rev-vdW-DF2": {"apart": {"Ru(EtCp)(dmpd)*": "Ru to 3 Ru; C to 1 Ru (×4)", "O*": "O to 2 Ru", "Ru(CH3C(CH)CHC(CH2)CH3)(EtCp)*": "Ru to 5 Ru; C to 1 Ru (×9)", "OH*": "O to 2 Ru"}, "along_the_path": {"before": {"eV_against_the_top_on_the_structures_mesh": -0.47, "parting_C13–H14_Å": 1.18, "forming_H14–O36_Å": 2.24, "bonded": "Ru to 5 Ru; C to 1 Ru (×8); H to 1 Ru (×2); O to 2 Ru"}, "top": {"eV_against_the_top_on_the_structures_mesh": 0.0, "parting_C13–H14_Å": 1.35, "forming_H14–O36_Å": 1.35, "bonded": "Ru to 5 Ru; C to 1 Ru (×8); H to 1 Ru; O to 2 Ru"}, "after": {"eV_against_the_top_on_the_structures_mesh": -0.96, "parting_C13–H14_Å": 3.1, "forming_H14–O36_Å": 0.98, "bonded": "Ru to 5 Ru; C to 1 Ru (×8); C to 2 Ru; H to 1 Ru; O to 2 Ru"}}, "at_the_top": {"bonds_to_the_slab_Å": {"Ru1–Ru(s)": [2.5, 2.52, 2.56, 2.64, 2.67], "C2–Ru(s)": [2.21], "C5–Ru(s)": [2.28], "C10–Ru(s)": [2.25], "H11–Ru(s)": [1.96], "C13–Ru(s)": [2.24], "C27–Ru(s)": [2.3], "C30–Ru(s)": [2.31], "C32–Ru(s)": [2.25], "C34–Ru(s)": [2.23], "O36–Ru(s)": [1.96, 2.0]}, "own_bonds_Å": {"C2–C5": 1.42, "C5–C6": 1.51, "C5–C10": 1.48, "C10–H11": 1.15, "C10–C12": 1.41, "Ru1–C13": 2.16, "C12–C13": 1.46, "C13–H14": 1.35, "C12–C16": 1.5, "C20–C24": 1.53, "C24–C27": 1.51, "Ru1–C28": 2.15, "C27–C28": 1.47, "C28–C30": 1.46, "C30–C32": 1.44, "C27–C34": 1.44, "C32–C34": 1.48}, "bader_charge_e": -1.28, "bader_charges_e": {"Ru1": 0.3, "C2": -0.15, "C5": -0.07, "C6": 0.01, "C10": -0.18, "C12": -0.0, "C13": -0.45, "C16": 0.01, "C20": 0.03, "C24": 0.06, "C27": -0.1, "C28": -0.14, "C30": -0.12, "C32": -0.13, "C34": -0.13, "O36": -0.92}, "work_function_eV": {"clean": 4.87, "with_it": 4.01}, "d_band_centre_of_the_bonded_atoms_when_clean_eV": -1.43, "largest_move_of_a_slab_atom_Å": 0.17, "wavenumbers_cm-1": "1308i 49 66 70 89 92 111 114 131 151 163 170 176 180 203 208 217 219 232 271 283 291 333 342 352 362 367 411 455 456 501 534 547 550 581 586 588 645 689 699 738 756 770 773 775 809 848 855 862 869 881 940 946 954 961 967 973 990 993 1006 1025 1032 1057 1106 1116 1146 1179 1183 1234 1244 1256 1269 1283 1314 1321 1328 1340 1351 1351 1384 1391 1392 1404 1417 1421 1441 1447 1454 1458 2395 2741 2851 2891 2897 2918 2940 2955 2964 2979 3005 3006 3017 3027 3051 3076 3081 3090 3105", "structure_Å": "Ru1 0.00 0.00 0.56; C2 -2.09 -5.44 2.30; H3 -2.95 -4.80 2.49; H4 -2.11 -6.40 2.83; C5 -0.84 -4.88 1.94; C6 0.46 -5.57 2.32; H7 1.27 -5.37 1.60; H8 0.80 -5.16 3.30; H9 0.34 -6.66 2.42; C10 -0.74 -3.47 1.52; H11 0.22 -3.20 0.94; C12 -1.26 -2.37 2.24; C13 -1.55 -1.10 1.59; H14 -2.83 -1.46 1.40; H15 -1.86 -0.31 2.31; C16 -1.69 -2.51 3.67; H17 -2.79 -2.48 3.74; H18 -1.31 -1.66 4.26; H19 -1.34 -3.45 4.12; C20 2.93 -1.53 4.21; H21 3.76 -0.85 4.43; H22 2.05 -1.19 4.79; H23 3.20 -2.53 4.57; C24 2.61 -1.56 2.71; H25 3.51 -1.94 2.17; H26 1.80 -2.28 2.51; C27 2.23 -0.20 2.18; C28 0.93 0.43 2.44; H29 0.28 0.06 3.24; C30 1.10 1.87 2.20; H31 0.41 2.62 2.58; C32 2.46 2.13 1.83; H33 2.97 3.08 1.99; C34 3.17 0.83 1.82; H35 4.25 0.75 1.95; O36 -4.03 -2.08 1.41; Ru(s) -0.75 1.24 -1.50; Ru(s) 0.59 -1.26 -1.51; Ru(s) -2.02 -1.06 -0.60; Ru(s) 1.28 2.25 -0.07; Ru(s) 2.55 -0.12 -0.11; Ru(s) -1.94 -5.71 0.12; Ru(s) -0.77 -3.50 -0.73; Ru(s) -4.62 -0.81 0.04; Ru(s) -3.30 -3.34 0.04"}}, "notes": ["Whatever has over nine atoms other than H is in a wider cell than the rest. Each energy is taken against its own cell's clean slab."], "doubts": ["Some of these results are doubtful; see the notes after them."], "notes_on_the_results": {"doubts": ["Ru(CH3C(CH)CHC(CH2)CH3)(EtCp)* has a ring that lies on the slab, and holds its Ru by only one carbon, so it's well on the way to splitting.", "The minimum just before the top, with the reactants side by side, lies 0.31 eV below them apart, so the barrier from there is that much higher."]}, "run_times": ["a search for a fragment's poses with the learned potential PET-MAD (135 atoms): 2,777 s on 16 vCPUs (AMD EPYC).", "a search for a step's saddles with the learned potential PET-MAD (136 atoms): 2,602 s on 16 vCPUs (AMD EPYC).", "rev-vdW-DF2 search for a saddle and its ends in our DFT code, with the learned potential PET-MAD choosing the steps (136 atoms): 4,643 s on 16 vCPUs (Intel Xeon).", "rev-vdW-DF2 relaxation of a slab in our DFT code (100 atoms): 60 s on 16 vCPUs (AMD EPYC).", "rev-vdW-DF2 single point on a slab in our DFT code, with a search for lower electronic states, 3 runs (100 to 136 atoms): 44 to 930 s each on 16 vCPUs (AMD EPYC, Intel Xeon).", "r²SCAN+rVV10 single point on a slab in our DFT code, with a search for lower electronic states, 2 runs (100 to 136 atoms): 226 to 424 s each on 16 vCPUs (AMD EPYC).", "optB88-vdW single point on a slab in our DFT code, with a search for lower electronic states, 2 runs (100 to 136 atoms): 54 to 105 s each on 16 vCPUs (AMD EPYC).", "RPBE single point on a slab in our DFT code, with a search for lower electronic states, 2 runs (100 to 136 atoms): 59 to 114 s each on 16 vCPUs (Intel Xeon).", "searches for saddles and their ends with a learned potential, and not DFT (136 atoms): 15 s on one shared H100.", "rev-vdW-DF2 force constants of an adsorbate by finite differences in our DFT code, 6 runs (136 atoms): 1,325 to 2,445 s each on 16 vCPUs (AMD EPYC, Intel Xeon)."]}